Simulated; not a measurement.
{"formula": "CaMg3GeN4", "space_group": "Cm", "property": "point defect", "of": {"defect": "Li on Mg's site", "site": ["Mg", "2a", 0.7895, 0, 0.152]}, "method": {"name": "r²SCAN supercell at one k-point, searched from several starting structures in PBEsol, corrected for its size, and set against HSE06's band edges", "program": "VASP 6.6.1, with our DFT code for the band edges and the permittivity, and pydefect 0.10.1 for the correction", "known_error": "Twenty-four acceptors' levels were 0.26 eV from measured ones on average, and mostly too deep, and localised holes were up to 0.8 eV too deep; formation energies were 0.5 eV off for Schottky and Frenkel pairs, nearly all in halides, and a like calculation of neutral oxygen vacancies was 0.8 eV off."}, "notes": ["Only the nearest neighbours are listed, so longer bonds may be left out.", "The remaining notes are on the crystal's structure and ground state.", "The gap in r²SCAN is typically 20 to 30% too narrow, by our tests."], "caution": "Some of these results are doubtful; see the notes after them.", "values": {"host_band_gap_eV": 2.32, "stable_charges": [0, -1], "further_charges_may_be_stable": true, "transition_levels": [{"charges": "0/-1", "above_valence_band_eV": 0.73, "below_conduction_band_eV": 1.59, "kind": "hole localised at the defect"}], "formation_energy_with_fermi_level_at_valence_band_top_eV": {"0": 1.71, "-1": 2.44}, "formation_energy_with_fermi_level_in_mid_gap_eV": 1.28, "growth_for_these_energies": {"chemical_potentials_from_elements_at_0_K_eV": {"Li": -0.92, "Mg": -1.26}, "in_equilibrium_with": ["the phases into which the crystal would decompose, in its place", "solid Mg₃N₂ from the Materials Project", "solid Ca₄GeN₄ from the Materials Project", "solid MgGeN₂ from the Materials Project", "solid Ca₃GeN₃ from OQMD", "solid LiCa₃Ge₂N₅ (structure by analogy)"]}, "unpaired_electrons": {"0": 1, "-1": 0}}, "structure": {"cell": {"a": 11.378, "b": 3.296, "c": 8.249, "beta": 131.99}, "sites": [["Ca", "2a", 0, 0, 0], ["Mg", "2a", 0.1413, 0, 0.7886], ["Mg", "2a", 0.3381, 0, 0.5367], ["Mg", "2a", 0.7895, 0, 0.152], ["Ge", "2a", 0.5856, 0, 0.3785], ["N", "2a", 0.1395, 0, 0.5378], ["N", "2a", 0.3815, 0, 0.1127], ["N", "2a", 0.5566, 0, 0.8377], ["N", "2a", 0.7257, 0, 0.333]], "relaxed_in": "r²SCAN", "starting_structure": "a calculated one, made by putting other elements into a structure from the Materials Project or the Crystallography Open Database and relaxing it with the learned potential PET-OMat"}, "ground_state": {"method": "r²SCAN", "program": "our DFT code", "energy_above_hull_meV_per_atom": 47, "magnetic_order": "none"}, "notes_on_the_results": {"notes": ["Charges from +1 to −1 were calculated, in a supercell of 72 atoms whose images lie 10.6 Å apart. There, at one mean-value k-point, away from Γ, VASP relaxed ten defect structures with PBEsol, and then, with r²SCAN, the best at each charge that the defect held. A relaxation stops, often at its first step in the second functional, once it is predicted to gain under 4 meV more in the first or 8 meV in the second, and that gain is counted. One that runs out of steps may have up to 50 meV left. The size correction (after Kumagai and Oba) uses a static permittivity of 10.5 to 15.8 by axis. Of three sites it is on the one that is lowest at a charge of −1, by 0.04 and 0.21 eV in PBEsol. Its other charges were started only there, and on another site its levels may differ.", "Aligned by the mean electrostatic potential, HSE06's valence-band top lies 0.59 eV below r²SCAN's, and its conduction-band bottom 0.12 eV above r²SCAN's, whose gap is 1.62 eV with the supercell's settings. Unless it is said below, a deep level stays put while those edges move, so its depth changes by that edge's shift.", "At the level (0/−1) the hole is localised on and around one N (one with 2 Ca, 1 Li and 3 Mg neighbours). Its energy is taken from the orbital that it empties, in the distorted cell with that orbital filled, since r²SCAN would spread it out, and moves with the valence-band top from r²SCAN to HSE06. In our tests holes that spread this far over their neighbours came out 0.2 to 0.3 eV too deep in a cell of the usual size. It isn't known whether the defect can turn positive, since no starting structure put a second hole into the first one's distortion.", "At a charge of −1, it has 4 N at 2.07 to 2.17 Å, where Mg had 4 N at 2.05 to 2.13 Å. At a charge of 0 the defect has the localised hole. 39% of its orbital is on one N, with 44% in all on three more N, up to 6.6 Å away. The first N's 3 bonds to Mg, of 1.99 to 2.05 Å, lengthen by 0.03 Å, its bond to Li, of 2.17 Å, lengthens by 0.08 Å, and its 2 bonds to Ca, of 2.40 Å, lengthen by 0.08 Å.", "By these energies the crystal can't form from N₂ at 1000 K and 1 bar (−1.03 eV for N), so, of the growths that its competing phases allow, the one that needs the least of that gas is taken, whether or not it is the best. These energies put the crystal 23 meV per atom above its competing phases of other formulas, which is within the functional's error, so it is taken as level with them, which narrows the chemical potentials' range or fixes them.", "The following capture's numbers are only for information, and aren't settled, since the carrier is loosely trapped, and in GaN such a one's emission came out 0.8 eV too low. At a charge of 0 the defect can capture an electron from the conduction-band bottom, which frees 1.59 eV. The atoms then move, by 1.2 amu^½ Å in mass-weighted distance, and give 0.47 eV to phonons, so the emission peaks at 1.12 eV. Of that relaxation, 0.21 eV is the correction for the cell's size, mostly for the ions' polarisation beyond it. The motion and its forces are only those within the cell. By the forces that set off that motion, the phonons' mean energy is 57 meV, and so the Huang–Rhys factor is 8.2. That makes the band 0.38 eV wide at half its height in the cold, and 0.43 eV at 300 K. The two states' parabolas cross 0.68 eV up, which is the classical barrier to capture without light. Any error in HSE06's gap passes into these energies.", "By this method a hole also traps itself in the perfect crystal, by perhaps 0.24 eV, so no more than the rest of its depth binds it to the defect.", "The remaining notes are on the crystal's structure and ground state.", "The crystal lies 47 meV per atom above another structure of this formula, one built by analogy with a form of CaMg₃SiN₄, in space group I4_1/a."]}, "run_times": {"this_property": ["Our DFT code, r²SCAN single point (9 atoms, 81 k-points): 13 s on 4 vCPUs (Intel Xeon).", "Our DFT code, HSE06 single point with band energies (9 atoms, 81 k-points, bands at 2 k-points): 62 s on 16 vCPUs (Intel Xeon).", "Our DFT code, r²SCAN single point with band energies (9 atoms, 192 k-points, bands at 4 k-points): 18 s on 4 vCPUs (Intel Xeon).", "Our DFT code, r²SCAN DFPT Γ-point phonons, permittivity and Born charges with their ground state (9 atoms, 144 k-points, further k-points of its own for the field's response): 4.3 min on 4 vCPUs (Intel Xeon Platinum 8259CL).", "pydefect, finite-size charge corrections, 15 runs: 2 s each on 4 vCPUs, summing to 30 s.", "Its runs, timed or not, include those on the perfect crystal, and any on an element, but not those behind its hull of competing phases."]}}